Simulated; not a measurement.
{"formula": "Sc6Cu2Au", "space_group": "Immm", "property": "magnetic ground state among collinear orders", "method": {"name": "r²SCAN", "program": "dft", "known_error": "On metals with no moment on V to Ni or in an f shell in our tests, it told rightly whether a magnet has a net moment or is an antiferromagnet in 4 of 7, gave moments to 7 of 18 that have no magnetic order, and made weak magnets' moments several times too large. Its competing phases and elements may have used any of our builds. Put on one zero, their energies agreed within 0.13 meV per atom in nine of ten, but about one magnetic run in fifty ended in another state."}, "notes": ["The moments are spins alone, and a site's is that within a sphere whose radius is about 0.4 of its atom's shortest bond.", "A label such as Sc1 counts that element's sites, in the structure's order.", "The values with spin–orbit coupling rest on a further run, with no atom moved and the spins started along c. All the others leave it out.", "The polarisation is averaged over about 0.1 eV."], "caution": "Some of these results are doubtful; see the notes after them.", "values": {"magnetic_order": "ferromagnetic", "kind_of_order_is_decided_in_this_method": false, "net_moment_μB_per_formula_unit": 0.6, "magnetisation_T": 0.038, "site_moments_μB": {"Sc1": 0.03, "Sc3": 0.09}, "spin_polarisation_at_fermi_level_percent": 1, "with_spin_orbit": {"net_spin_moment_μB_per_formula_unit": 0.55}, "without_it_on_the_same_k_points": {"net_spin_moment_μB_per_formula_unit": 0.55}, "list_of_orders": [{"order": "parallel spins", "energy_meV_per_magnetic_atom": -2.8}, {"order": "no moments", "energy_meV_per_magnetic_atom": 0}]}, "structure": {"cell": {"a": 8.867, "b": 8.983, "c": 9.107}, "sites": [["Sc", "8l", 0, 0.2158, 0.1747], ["Sc", "8m", 0.299, 0, 0.2427], ["Sc", "8n", 0.3164, 0.2764, 0], ["Cu", "4e", 0.1386, 0, 0], ["Cu", "4i", 0, 0, 0.3714], ["Au", "2b", 0, 0.5, 0.5], ["Au", "2d", 0.5, 0, 0.5]], "relaxed_in": "r²SCAN", "starting_structure": "a calculated one from the Alexandria database"}, "ground_state": {"method": "r²SCAN", "program": "dft", "energy_above_hull_meV_per_atom": 51}, "notes_on_the_results": {"notes": ["By their coarse meshes of k-points, the list's energies can be several meV off.", "The magnetic order is undecided, since the lowest states are too close to rank with confidence. One of them has no moments, and the values are for another. DFT often gives a metal weak moments that the real one lacks, so this one's may not be real.", "No state is clearly lower than this one, of those found from seven collinear starts. The list's distances and energies, per magnetic atom, are from rougher runs with fewer k-points, on the structure relaxed from parallel spins. With the full k-points, and relaxed only where that promised a gain, the best other state lies 3.7 meV per magnetic atom higher. Most of the moment lies outside the spheres of the atoms that count as magnetic, so these energies aren't couplings between those atoms' spins. One rougher run, whose opposed spins are slight within the atomic spheres, ended 0.2 meV per magnetic atom below parallel spins, and isn't counted among the other states. The atoms that count as magnetic here are 1/3 of the Sc."]}}